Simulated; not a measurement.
{"material": "amorphous SiO₂/largely crystalline HfO₂ with an oxide layer of 75% Nb and 25% Zr", "family": "dipole layers between amorphous silica and largely crystalline hafnia", "design": {"dopant": "Nb", "codopant": "Zr", "share": 25}, "added_cations_1e14_per_cm2": {"Nb": 5.44, "Zr": 1.81}, "method": "Learned potentials made this structure. NEP89 quenched the two films, and PET-MAD relaxed them, and then, with every mass set to 25 u, melted the middle of the stack at 5000 K, held it at 3200 K for 4.5 ps, cooled it to 1400 K in 9 ps and then to 100 K, and relaxed it. r²SCAN at 500 eV (PAW, Γ point, dipole correction) then relaxed it for up to 12 steps, towards 0.12 eV/Å. Atoms tagged 0 stayed where the potentials put them, and those tagged 2 moved as one body. The undoped stacks' and crystalline oxides' values were calculated beforehand in the DFT code, with the same PAW files. A threshold shift is the vacuum step of a blank, which is the same stack with a layer of HfO₂, less this stack's.", "check_against_measurements": "This method missed its check: for six elements, differences between mean shifts were 0.32 V off, where 0.25 was allowed and predicting no change gives 0.44. That supports a large change's direction, and not its size. The other quantities are unchecked. No measured shift was compared for Nb. No measured shift was compared for Zr.", "limits": "There is no silicon channel, gate metal or fixed charge, and the layer was put at the interface by hand. The potentials have no explicit long-range electrostatics. PET-MAD's energies favour large dipoles more than r²SCAN's do, so it probably exaggerates differences between layers. The slab's free faces can set its gap. The melt's height is fixed by an assumed volume for each oxide, which the added thickness mostly repeats.", "note": "This is one small glass. Its step scatters from glass to glass by 0.6 to 1.2 V, depending on the layer, so only the mean of many is a prediction. A state's shares are as the DFT code divides it among the atoms, and another division would give other shares.", "zero_of_the_shifts": "The blank only adds HfO₂ to HfO₂, which should shift nothing, yet its vacuum step lies 0.26 ± 0.05 V from that of the stack with no layer, for an unknown cause. So the zero of these shifts is unsure by about that much, and those from the blank were mostly more negative than the measured ones. This layer's mean shift is negative from the blank and positive from the stack with no layer, so the calculation doesn't show which way it moves a threshold.", "threshold_shift_of_all_cells_V": {"mean": -0.156, "standard_error": 0.06, "cells": 126, "mean_from_the_stack_with_no_layer": 0.112}, "r2SCAN": {"vacuum_step_hafnia_less_silica_eV": -1.496, "slab_gap_eV": 3.376, "highest_filled_state_shares": {"O": 0.95, "Si": 0.01, "Hf": 0.03, "Nb": 0.01, "Zr": 0.0}, "lowest_empty_state_shares": {"O": 0.31, "Si": 0.0, "Hf": 0.05, "Nb": 0.61, "Zr": 0.02}, "threshold_shift_V": -0.148, "largest_force_left_eV_per_angstrom": 0.101, "dopants": {"Nb": {"effective_coordination_number": 4.57, "oxygen_bond_angstrom": 1.92, "share_of_its_oxygens_on_Si": 0.28, "share_of_its_oxygens_on_Hf": 0.69}, "Zr": {"effective_coordination_number": 5.78, "oxygen_bond_angstrom": 2.109, "share_of_its_oxygens_on_Si": 0.08, "share_of_its_oxygens_on_Hf": 0.83}}, "Si_O_Si_bridges": 43, "oxygens_on_one_Si": 10, "O_O_bonds": 0}, "structure_from_the_learned_potentials": {"cell_angstrom": [10.5, 10.5, 30.0], "elements": "O O O O O O Si Si Si O O O Si O Si Si Si Si O O O O O Si O O O Si O O Si O O O Si O O O Si O O Si O O O O O Si Si O Si O O O O O Si O O Si O Si O Si Si Si O O Si O O O O Hf Hf O Hf Hf O O Hf O O O Hf O O O O O O O Hf O Hf O O O O O Hf Hf O O O Hf Hf Hf O Hf O Hf O O O Hf O Hf O O O O O Hf O O O O O Hf O O Hf O Hf O O O Hf O O Hf Hf O O O O O O Nb O Nb O Nb O O O Nb O O O O O Nb O Nb Zr O Zr O O", "tags": "110011000000110100011000011101011011011011000001000010111000010101010111122221121222212121222121212221222112111121121212212111122212111111112212111111111111111111111111111", "positions_angstrom": [[2.477, 9.092, 16.105], [3.666, 7.463, 11.079], [2.245, 6.961, 6.271], [9.739, 0.756, 5.484], [10.325, 1.867, 10.976], [6.782, 9.948, 10.541], [4.377, 3.445, 7.052], [8.325, 4.834, 6.833], [2.793, 5.748, 7.199], [3.972, 4.904, 6.42], [1.731, 2.239, 9.122], [9.006, 8.667, 5.812], [9.454, 1.459, 12.267], [4.259, 0.858, 13.378], [6.05, 4.673, 9.06], [7.01, 9.012, 11.842], [5.438, 9.182, 6.888], [8.047, 7.608, 6.609], [8.058, 1.578, 7.255], [0.934, 5.779, 12.556], [9.832, 2.142, 13.688], [2.16, 9.079, 8.022], [0.265, 2.458, 7.061], [9.608, 6.411, 8.844], [4.755, 3.789, 8.612], [6.647, 4.027, 10.387], [3.345, 4.156, 15.544], [9.98, 8.984, 11.69], [3.973, 8.956, 6.213], [9.224, 4.417, 12.322], [6.451, 1.424, 7.133], [6.879, 10.008, 13.113], [1.695, 6.889, 14.914], [10.213, 9.863, 7.691], [10.462, 5.056, 11.486], [1.01, 4.073, 10.761], [1.187, 9.284, 5.614], [5.665, 6.236, 9.409], [3.961, 1.37, 11.866], [9.506, 5.06, 7.945], [9.697, 6.004, 10.403], [0.52, 6.824, 13.72], [5.422, 9.258, 8.532], [1.712, 4.614, 7.671], [3.032, 2.526, 6.938], [6.487, 8.022, 6.482], [5.645, 2.652, 6.421], [4.14, 6.354, 9.981], [9.346, 2.083, 6.395], [3.34, 6.514, 8.512], [2.411, 8.58, 6.486], [6.914, 4.845, 7.679], [5.868, 7.918, 12.199], [8.411, 7.38, 8.218], [0.279, 9.238, 10.258], [8.474, 8.331, 11.587], [1.287, 2.481, 10.652], [0.404, 7.352, 8.615], [8.251, 6.157, 5.896], [1.647, 2.975, 7.693], [6.047, 0.08, 6.329], [4.29, 7.713, 12.612], [5.942, 1.275, 8.666], [5.471, 4.115, 11.547], [10.173, 9.781, 6.07], [5.582, 10.483, 9.606], [8.738, 3.546, 5.911], [3.517, 8.887, 13.415], [0.667, 8.96, 8.635], [4.921, 2.648, 11.758], [9.655, 10.387, 12.409], [2.412, 1.849, 11.629], [1.838, 6.806, 20.886], [2.051, 4.54, 22.983], [9.048, 4.534, 22.99], [0.3, 0.398, 22.692], [0.305, 7.123, 24.085], [7.464, 8.491, 20.312], [5.2, 10.359, 15.683], [7.302, 5.649, 22.705], [7.209, 3.428, 16.71], [7.302, 0.4, 22.699], [5.554, 5.98, 24.516], [0.284, 3.12, 22.501], [3.801, 1.87, 24.084], [8.852, 4.371, 20.777], [2.05, 0.73, 24.502], [0.04, 9.505, 18.627], [5.548, 3.168, 24.469], [4.2, 9.657, 18.647], [2.06, 8.423, 24.448], [3.818, 8.372, 22.496], [0.296, 1.872, 24.084], [6.91, 6.892, 19.075], [3.809, 7.126, 24.084], [6.009, 4.926, 16.582], [9.055, 8.421, 24.462], [4.187, 6.648, 16.845], [2.055, 5.984, 24.508], [2.043, 3.17, 24.451], [5.555, 9.785, 22.98], [0.455, 8.325, 20.365], [9.051, 0.725, 24.509], [3.804, 0.4, 22.69], [5.559, 8.422, 24.459], [7.158, 2.99, 20.416], [4.655, 0.732, 17.597], [5.554, 4.534, 22.992], [1.027, 2.568, 18.744], [2.304, 3.048, 17.212], [1.452, 0.485, 14.408], [10.256, 4.912, 16.2], [5.546, 0.725, 24.507], [8.126, 0.585, 15.196], [2.045, 9.562, 20.846], [7.299, 1.872, 24.092], [7.59, 9.85, 18.786], [9.05, 9.784, 22.982], [9.773, 6.636, 17.348], [9.058, 5.978, 24.513], [3.809, 3.121, 22.503], [6.941, 4.23, 18.801], [3.806, 5.647, 22.7], [10.185, 1.087, 15.414], [3.647, 4.5, 18.737], [1.578, 7.567, 18.63], [5.52, 4.373, 20.866], [9.042, 3.168, 24.467], [7.297, 3.118, 22.506], [2.053, 9.789, 22.976], [9.348, 1.253, 17.336], [0.301, 5.646, 22.699], [3.798, 8.649, 20.252], [2.126, 4.084, 20.821], [0.189, 3.357, 20.292], [3.166, 1.323, 16.285], [3.566, 2.041, 18.671], [0.292, 5.179, 19.433], [4.018, 3.098, 20.352], [5.634, 9.217, 20.882], [0.299, 8.371, 22.499], [7.307, 7.125, 24.091], [5.373, 5.693, 18.342], [7.308, 8.37, 22.501], [4.359, 0.354, 10.627], [7.896, 2.007, 12.228], [9.184, 7.235, 20.243], [9.014, 4.144, 17.561], [9.86, 6.238, 14.655], [3.411, 5.942, 15.36], [5.593, 1.824, 20.392], [7.906, 3.579, 13.386], [0.296, 8.182, 12.853], [3.065, 10.285, 14.806], [6.314, 1.834, 17.447], [4.202, 6.434, 13.672], [1.615, 5.131, 17.194], [6.46, 0.67, 14.517], [6.529, 2.584, 14.647], [8.976, 1.896, 20.046], [6.372, 4.566, 12.838], [0.636, 2.906, 16.02], [4.054, 6.805, 19.551], [9.161, 0.32, 18.875], [8.551, 3.989, 15.126], [2.162, 5.838, 19.318], [8.738, 5.7, 18.968], [9.154, 9.67, 20.85], [0.684, 8.245, 16.814], [4.217, 5.021, 11.012], [10.262, 9.607, 15.907]]}, "structure_after_r2SCAN": {"cell_angstrom": [10.5, 10.5, 30.0], "elements": "O O O O O O Si Si Si O O O Si O Si Si Si Si O O O O O Si O O O Si O O Si O O O Si O O O Si O O Si O O O O O Si Si O Si O O O O O Si O O Si O Si O Si Si Si O O Si O O O O Hf Hf O Hf Hf O O Hf O O O Hf O O O O O O O Hf O Hf O O O O O Hf Hf O O O Hf Hf Hf O Hf O Hf O O O Hf O Hf O O O O O Hf O O O O O Hf O O Hf O Hf O O O Hf O O Hf Hf O O O O O O Nb O Nb O Nb O O O Nb O O O O O Nb O Nb Zr O Zr O O", "tags": "110011000000110100011000011101011011011011000001000010111000010101010111122221121222212121222121212221222112111121121212212111122212111111112212111111111111111111111111111", "positions_angstrom": [[2.654, 9.181, 15.88], [3.665, 7.579, 10.967], [2.245, 6.961, 6.271], [9.739, 0.756, 5.484], [10.254, 1.851, 10.822], [6.8, 9.979, 10.526], [4.377, 3.445, 7.052], [8.325, 4.834, 6.833], [2.793, 5.748, 7.199], [3.972, 4.904, 6.42], [1.731, 2.239, 9.122], [9.006, 8.667, 5.812], [9.427, 1.48, 12.153], [4.446, 0.977, 13.258], [6.05, 4.673, 9.06], [7.047, 8.959, 11.759], [5.438, 9.182, 6.888], [8.047, 7.608, 6.609], [8.058, 1.578, 7.255], [0.971, 5.824, 12.473], [9.997, 2.245, 13.447], [2.16, 9.079, 8.022], [0.265, 2.458, 7.061], [9.608, 6.411, 8.844], [4.755, 3.789, 8.612], [6.657, 4.078, 10.402], [3.604, 4.244, 15.359], [9.979, 9.03, 11.6], [3.973, 8.956, 6.213], [9.21, 4.421, 12.208], [6.451, 1.424, 7.133], [6.957, 9.865, 13.09], [1.599, 6.972, 14.822], [10.213, 9.863, 7.691], [10.491, 5.06, 11.444], [1.026, 4.035, 10.781], [1.187, 9.284, 5.614], [5.68, 6.251, 9.367], [3.971, 1.425, 11.768], [9.506, 5.06, 7.945], [9.724, 6.014, 10.388], [0.497, 6.908, 13.576], [5.422, 9.258, 8.532], [1.712, 4.614, 7.671], [3.032, 2.526, 6.938], [6.487, 8.022, 6.482], [5.645, 2.652, 6.421], [4.163, 6.421, 9.939], [9.346, 2.083, 6.395], [3.34, 6.514, 8.512], [2.411, 8.58, 6.486], [6.914, 4.845, 7.679], [5.899, 7.857, 12.058], [8.411, 7.38, 8.218], [0.307, 9.308, 10.214], [8.515, 8.308, 11.464], [1.258, 2.446, 10.633], [0.404, 7.352, 8.615], [8.251, 6.157, 5.896], [1.647, 2.975, 7.693], [6.047, 0.08, 6.329], [4.308, 7.798, 12.485], [5.942, 1.275, 8.666], [5.448, 4.2, 11.531], [10.173, 9.781, 6.07], [5.589, 10.485, 9.588], [8.738, 3.546, 5.911], [3.654, 9.051, 13.25], [0.667, 8.96, 8.635], [4.849, 2.745, 11.604], [9.602, 10.413, 12.33], [2.381, 1.794, 11.605], [2.083, 7.098, 20.57], [2.239, 4.812, 22.634], [9.236, 4.806, 22.64], [0.487, 0.671, 22.342], [0.493, 7.396, 23.735], [7.623, 8.721, 19.971], [5.456, 10.518, 15.548], [7.49, 5.921, 22.355], [7.444, 3.566, 16.566], [7.49, 0.672, 22.349], [5.742, 6.252, 24.166], [0.472, 3.392, 22.151], [3.989, 2.143, 23.735], [9.045, 4.614, 20.449], [2.237, 1.003, 24.152], [0.208, 9.739, 18.31], [5.736, 3.44, 24.119], [4.369, 9.798, 18.349], [2.248, 8.696, 24.098], [4.006, 8.645, 22.146], [0.484, 2.144, 23.734], [7.103, 7.123, 18.758], [3.997, 7.398, 23.734], [6.268, 5.07, 16.349], [9.243, 8.693, 24.112], [4.384, 6.778, 16.592], [2.243, 6.256, 24.158], [2.231, 3.442, 24.101], [5.743, 10.057, 22.63], [0.647, 8.57, 20.035], [9.239, 0.998, 24.16], [3.992, 0.672, 22.34], [5.747, 8.694, 24.11], [7.355, 3.168, 20.092], [4.937, 0.891, 17.423], [5.742, 4.807, 22.643], [1.242, 2.761, 18.472], [2.566, 3.189, 16.942], [1.677, 0.666, 14.227], [10.445, 5.091, 15.935], [5.734, 0.997, 24.158], [8.32, 0.749, 14.936], [2.222, 9.83, 20.504], [7.486, 2.144, 23.742], [7.75, 10.055, 18.438], [9.238, 10.057, 22.633], [9.967, 6.825, 17.056], [9.246, 6.25, 24.164], [3.997, 3.393, 22.154], [7.195, 4.474, 18.544], [3.994, 5.92, 22.35], [10.391, 1.287, 15.178], [3.843, 4.658, 18.405], [1.791, 7.803, 18.331], [5.693, 4.627, 20.488], [9.23, 3.441, 24.118], [7.485, 3.39, 22.157], [2.241, 10.062, 22.626], [9.504, 1.515, 17.056], [0.489, 5.918, 22.349], [3.934, 8.805, 19.956], [2.327, 4.372, 20.486], [0.375, 3.608, 19.954], [3.419, 1.452, 16.087], [3.779, 2.191, 18.426], [0.511, 5.428, 19.114], [4.208, 3.31, 20.054], [5.796, 9.418, 20.535], [0.487, 8.643, 22.149], [7.495, 7.398, 23.741], [5.601, 5.857, 18.081], [7.496, 8.642, 22.152], [4.352, 0.37, 10.573], [7.839, 1.966, 12.292], [9.379, 7.488, 19.928], [9.282, 4.332, 17.348], [9.769, 6.303, 14.392], [3.416, 6.032, 15.265], [5.77, 2.047, 20.221], [7.899, 3.659, 13.318], [0.353, 8.266, 12.727], [3.263, 10.442, 14.65], [6.6, 2.029, 17.494], [4.102, 6.554, 13.548], [1.885, 5.363, 16.887], [6.647, 0.76, 14.294], [6.626, 2.695, 14.617], [9.171, 2.118, 19.744], [6.334, 4.634, 12.83], [0.88, 3.113, 15.753], [4.247, 6.96, 19.249], [9.317, 0.533, 18.573], [8.747, 4.026, 14.961], [2.386, 6.045, 19.005], [8.93, 5.943, 18.675], [9.317, 9.935, 20.501], [0.851, 8.438, 16.546], [4.219, 5.132, 11.006], [10.444, 9.813, 15.629]]}, "run_times": ["melt and quench of 2 cells with the learned potential PET-MAD, 64 runs (171 atoms): 4,089 to 6,558 s each on 4 vCPUs (AMD EPYC).", "r²SCAN relaxation, 128 runs (171 atoms): 105 to 1,025 s each on 16 vCPUs (AMD EPYC, Intel Xeon).", "HSE06 single point, 4 runs (171 atoms): 503 to 756 s each on 16 vCPUs (AMD EPYC)."]}